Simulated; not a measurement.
{"formula": "RbCaF3", "space_group": "Pm-3m", "property": "phonon spectrum", "method": {"name": "harmonic phonons by finite displacements in r²SCAN", "program": "Our DFT code for the forces and phonopy 4.13 for the interpolation, with our own scripts for the force constants and sums", "known_error": "In our tests of r²SCAN, 11 of 136 crystals with a measured structure had an imaginary mode, and in 7 crystals whose lowest mode was at 20i to 73i cm⁻¹, VASP's lay within 9 cm⁻¹ of it."}, "notes": ["The force constants are from frozen waves at 14 distinct wavevectors, on a superlattice that is at least 25 Å across.", "The LO–TO splitting is from Born charges and ε∞ found by perturbation theory in our DFT code with r²SCAN.", "The optical frequencies at Γ are without the shift of the longitudinal modes.", "The zone's boundary is listed only where a wave doubles the cell.", "The dispersion's lines are in the reciprocal axes of the conventional cell, and run from Γ up to the wave that doubles the primitive cell. A point with * is interpolated, which is least sure for the lowest branches, and can make a real mode imaginary. At ζ = 0 the longitudinal modes have their shift for that direction.", "A negative frequency is an imaginary one.", "The remaining notes are on the crystal's structure and ground state.", "The gap of a halide in r²SCAN is typically 25 to 35% too narrow, by our tests."], "caution": "Some of these results are doubtful; see the notes after them.", "values": {"has_imaginary_modes": true, "most_imaginary_frequency_cm-1": -54, "most_imaginary_at": "R", "highest_frequency_cm-1": 501, "optical_frequencies_at_gamma_cm-1": [65, 65, 65, 96, 96, 96, 180, 180, 180, 417, 417, 417], "highest_longitudinal_frequency_at_gamma_cm-1": 501, "frequencies_at_zone_boundary_cm-1": {"R": [-54, -54, -54, 59, 59, 59, 192, 192, 192, 300, 300, 300, 377, 377, 478], "M": [-49, 53, 54, 54, 124, 124, 126, 126, 132, 216, 312, 312, 377, 416, 462], "X": [53, 53, 69, 69, 90, 110, 121, 121, 162, 162, 162, 351, 416, 416, 438]}, "dispersion_cm-1": {"(ζ, 0, 0)": {"ζ = 0": [0, 0, 0, 65, 65, 96, 96, 96, 107, 180, 180, 230, 417, 417, 501], "ζ = 1/8*": [22, 22, 49, 65, 65, 98, 99, 99, 120, 179, 179, 240, 417, 417, 496], "ζ = 1/4": [40, 40, 67, 67, 74, 104, 106, 106, 145, 173, 173, 274, 417, 417, 480], "ζ = 3/8*": [50, 50, 68, 68, 86, 108, 116, 116, 159, 166, 166, 323, 416, 416, 455], "ζ = 1/2": [53, 53, 69, 69, 90, 110, 121, 121, 162, 162, 162, 351, 416, 416, 438]}, "(ζ, ζ, 0)": {"ζ = 0": [0, 0, 0, 65, 65, 96, 96, 96, 107, 180, 180, 230, 417, 417, 501], "ζ = 1/8*": [31, 41, 57, 66, 74, 93, 101, 107, 120, 177, 195, 241, 413, 417, 496], "ζ = 1/4": [50, 52, 64, 68, 79, 105, 111, 122, 164, 166, 238, 269, 403, 416, 484], "ζ = 3/8*": [-17, 53, 54, 60, 103, 120, 121, 127, 149, 202, 287, 300, 388, 416, 469], "ζ = 1/2": [-49, 53, 54, 54, 124, 124, 126, 126, 132, 216, 312, 312, 377, 416, 462]}, "(ζ, ζ, ζ)": {"ζ = 0": [0, 0, 0, 65, 65, 96, 96, 96, 107, 180, 180, 230, 417, 417, 501], "ζ = 1/8": [43, 43, 63, 73, 73, 87, 111, 111, 119, 194, 194, 241, 413, 413, 497], "ζ = 1/4": [54, 54, 57, 65, 68, 68, 150, 150, 167, 232, 232, 262, 403, 403, 489], "ζ = 3/8": [-32, -11, -11, 58, 58, 59, 181, 181, 191, 277, 277, 286, 388, 388, 482], "ζ = 1/2": [-54, -54, -54, 59, 59, 59, 192, 192, 192, 300, 300, 300, 377, 377, 478]}}, "density_of_states": {"bin_width_cm-1": 40, "percent_of_modes": [2, 28, 12, 9, 12, 4, 4, 5, 1, 5, 9, 4, 2], "percent_imaginary": 2.2}, "mean_frequency_cm-1": null, "zero_point_energy_meV_per_atom": null, "vibrational_entropy_J_per_K_mol_atoms": null, "isochoric_heat_capacity_J_per_K_mol_atoms": null}, "structure": {"cell": {"a": 4.45}, "sites": [["Rb", "1a", 0, 0, 0], ["Ca", "1b", 0.5, 0.5, 0.5], ["F", "3c", 0, 0.5, 0.5]], "relaxed_in": "r²SCAN", "starting_structure": "a measured one from the Crystallography Open Database"}, "ground_state": {"method": "r²SCAN", "program": "our DFT code", "energy_above_hull_meV_per_atom": 0, "magnetic_order": "none"}, "notes_on_the_results": {"notes": ["There are imaginary modes at 5 of the 14 wavevectors that were calculated. The lowest calculated mode is 54i cm⁻¹ at R. It has 100% of its kinetic energy on F. F moves furthest. So the crystal would distort at 0 K, unless zero-point motion prevents it. Heat can make such a structure stable, which harmonic phonons can't show.", "The sums over the modes don't count as values, since they need every mode to be real. With every imaginary mode, which is 2.2% of all, taken as a real one of the same size, the sums over the zone give a mean frequency of 189 cm⁻¹, a zero-point energy of 35.2 meV per atom, and at 298 K an entropy of 36.0 and a heat capacity of 22.6 J/(K·mol of atoms). The lowest gap in the spectrum runs from 351 to 377 cm⁻¹."]}, "run_times": {"this_property": ["Our DFT code, r²SCAN single point, 25 runs: from 7 s (5 atoms, 128 k-points) to 28 s (20 atoms, 32 k-points) on 4 vCPUs (AMD EPYC), summing to 8.3 min.", "Our DFT code, r²SCAN single point, 14 runs (40 atoms, 16 k-points): 14 to 18 s each on 16 vCPUs (AMD EPYC), summing to 3.7 min.", "Our DFT code, r²SCAN DFPT permittivity and Born charges with their ground state (5 atoms, 5×5×5 k-mesh, further k-points of its own for the field's response): 10 s on 4 vCPUs (AMD EPYC).", "phonopy, phonon spectrum and thermal properties from given force constants (5 atoms): 3 s on 4 vCPUs (AMD EPYC).", "phonopy, phonon density of states from given force constants (5 atoms): 5 s on 4 vCPUs (AMD EPYC).", "phonopy, phonon dispersion from given force constants (5 atoms): 3 s on 4 vCPUs (AMD EPYC).", "Together these used 94 vCPU-minutes."]}}